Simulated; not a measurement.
{"formula": "Ni3MnCr2(PO4)6", "space_group": "R3", "property": "refractive index and optical absorption", "method": {"name": "r²SCAN+U by independent particles, moved to HSE06's gap, without excitons, local fields, phonons or spin–orbit coupling", "program": "dft", "known_error": "Our tests don't cover a spectrum that fails its checks."}, "notes": ["HSE06 can hold up moments and open a false gap in a compound that is really a metal, as many with one d electron or a mixed valence are.", "Coordinates of k are in the reciprocal axes of the conventional cell.", "The remaining notes are on the crystal's structure and ground state.", "In our tests on oxides, the gap in r²SCAN with a U missed measured ones by 0.5 eV on average, and was about as often too wide as too narrow.", "r²SCAN+U can choose the wrong magnetic order, or give one to a crystal that really has none."], "caution": "Some of these results are doubtful; see the notes after them.", "values": {"refractive_index_at_589_nm": null, "onset_of_direct_absorption_at_1_per_μm_eV": null}, "structure": {"cell": {"a": 8.467, "c": 19.877}, "sites": [["Ni", "3a", 0, 0, 0], ["Ni", "3a", 0, 0, 0.2193], ["Ni", "3a", 0, 0, 0.5037], ["Mn", "3a", 0, 0, 0.7179], ["Cr", "3a", 0, 0, 0.3622], ["Cr", "3a", 0, 0, 0.8598], ["P", "9b", 0.0008, 0.7024, 0.1084], ["P", "9b", 0.042, 0.3714, 0.2773], ["O", "9b", 0.0144, 0.1975, 0.6737], ["O", "9b", 0.0065, 0.8318, 0.4325], ["O", "9b", 0.0007, 0.797, 0.1723], ["O", "9b", 0.0126, 0.8411, 0.7855], ["O", "9b", 0.1326, 0.6709, 0.7123], ["O", "9b", 0.1658, 0.4482, 0.2169], ["O", "9b", 0.1579, 0.4919, 0.9602], ["O", "9b", 0.1708, 0.4747, 0.5941]], "relaxed_in": "r²SCAN+U (U = 2.4 eV on Ni, 1.7 eV on Mn and 1 eV on Cr)", "starting_structure": "a calculated one from the Alexandria database"}, "ground_state": {"method": "r²SCAN+U", "program": "dft", "energy_above_hull_meV_per_atom": 119, "magnetic_order": "ferrimagnetic", "kind_of_order_is_decided_in_this_method": false}, "notes_on_the_results": {"notes": ["The unshifted direct gap is under 0.15 eV. The dipoles grow as one over that gap, and a shift doesn't shrink them, so the absorption near the edge can be far too high. So none of the figures in these notes is given as a value.", "Optical spectrum by independent particles, in the DFT code with r²SCAN+U, without excitons, local fields, phonons or spin–orbit coupling. Every transition is moved up by 0.18 eV, which makes the least direct gap 0.25 eV, as in HSE06. That is also its band gap.", "The transition across r²SCAN+U's least direct gap, at a point near k = (0.23, 0.35, 1.09), is weak: its Kane energy 2|p|²/m is 0.03 eV, as a mean over polarisations (0.04 across c and 0.00 along c). No transition at that point up to 3.0 eV higher has a mean Kane energy of 1 eV. But absorption is strong just above that gap, from transitions at other k-points, so this one doesn't describe the edge, which is given no Kane energy.", "Averaged over polarisations, absorption reaches 1 per μm (10⁴ cm⁻¹) at 0.25 eV, which is 0.01 eV above the band gap of 0.25 eV, and 10 per μm at 0.29 eV. At 589 nm (2.10 eV) it is 5.2 per μm.", "Up to 7 eV, the mean ε₂, smoothed by 0.1 eV, has peaks of 17 at 0.3 eV, 2.1 at 2.4 eV and 2.0 at 5.2 eV.", "With the ions held, the mean permittivity is 18.00 in the static limit, for a long-wave index of 4.24 and a birefringence of 1.233. At 589 nm the mean refractive index is 1.93 (1.89 across c and 2.00 along c), with a birefringence of 0.107. That photon's energy lies above the direct gap, so the index there is the real part of a complex one, and can change fast with the wavelength. The mean index rises by 0.0422 from 656 to 486 nm, for an Abbe number of 22.0, which doesn't count, since the crystal absorbs at or near those wavelengths.", "Sunlight (AM1.5G) offers 69.0 mA/cm² above the band gap of 0.25 eV, of which a film 500 nm thick on a mirror, with no reflection at its front, absorbs 68.4. With only the radiative loss of a perfect absorber with that gap, the film's efficiency would be 3.0%.", "The shift exceeds the gap that it corrects, so the strength of the absorption near the edge is uncertain. In a magnet one shift for all transitions is crude, and those within an ion's own shell, which colour many such crystals, are missing.", "The remaining notes are on the crystal's structure and ground state.", "The magnetic order is undecided, since the lowest states are too close to rank with confidence."]}, "run_times": {"this_property": ["HSE06 single point with band energies, 3 runs (36 atoms, 3×3×3 k-mesh, spin-polarised): from 4.0 min (bands at 4 k-points) to 13 min (bands at 14 k-points) on 16 vCPUs (Intel Xeon), summing to 22 min.", "PBEsol+U single point, 6 runs (36 atoms, 9 k-points, spin-polarised): 28 to 54 s each on 4 vCPUs (Intel Xeon), summing to 4.1 min.", "PBEsol+U search for the lowest filling of the orbitals (36 atoms, 9 k-points, spin-polarised, light settings): 57 s on 4 vCPUs (Intel Xeon).", "r²SCAN+U single point with independent-particle optics (36 atoms, 6×6×6 k-mesh, 261 bands, k·p interpolation between the k-points, spin-polarised): 6.3 min on 16 vCPUs (Intel Xeon).", "r²SCAN+U single point with independent-particle optics (36 atoms, 6×6×6 k-mesh, 1 k-point for the optics, 71 empty bands, spin-polarised): 6.7 min on 16 vCPUs (Intel Xeon).", "Together these used 9.8 vCPU-hours."]}}